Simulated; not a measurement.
{"formula": "Sr2MgWN4", "space_group": "Pmmn", "property": "Pockels effect", "method": {"name": "the symmetry of the structure as r²SCAN relaxed it, within 0.03 Å", "program": "dft", "known_error": "It is exact for that structure, but the relaxation can lose a weak distortion, and can't find one that the starting structure's symmetry forbids."}, "notes": ["The values leave out spin–orbit coupling.", "The remaining notes are on the crystal's structure and ground state.", "The gap in r²SCAN is typically 20 to 30% too narrow, by our tests."], "values": {"largest_r_pm_per_V": 0.0, "largest_n3r_pm_per_V": 0.0, "largest_n3r_over_the_permittivity_along_the_field_pm_per_V": 0.0}, "structure": {"origin_choice": 2, "cell": {"a": 5.935, "b": 7.112, "c": 6.16}, "sites": [["Sr", "4e", 0.25, 0.0019, 0.238], ["Mg", "2a", 0.25, 0.25, 0.7872], ["W", "2b", 0.25, 0.75, 0.7982], ["N", "4e", 0.25, 0.5219, 0.6443], ["N", "4f", 0.5047, 0.25, 0.0143]], "relaxed_in": "r²SCAN", "starting_structure": "a calculated one from the Alexandria database"}, "ground_state": {"method": "r²SCAN", "program": "dft", "energy_above_hull_meV_per_atom": 40, "magnetic_order": "none"}, "notes_on_the_results": {"notes": ["It is zero, since the crystal has an inversion centre.", "The remaining notes are on the crystal's structure and ground state.", "The crystal's relaxation began in space group Pmn2_1 with 16 atoms in the primitive cell, and ended within 0.03 Å of the higher symmetry of space group Pmmn."]}}